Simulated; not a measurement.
{"material": "amorphous Ge₃₅As₂₈Se₃₇", "family": "selector and phase-change alloys", "design": {"base": "Ge", "second": "Se", "second_percent": 37, "third": "As", "third_percent": 28, "fourth": null, "fourth_percent": 0}, "nominal_atomic_percent": {"As": 28.0, "Ge": 35.0, "Se": 37.0}, "method": "One cell of this glass, which learned potentials quenched from the melt and DFT then relaxed. One cell's values scatter about the glass's. The melts were cooled under a load, which was chosen to bring six trial glasses near their measured densities. So fast a quench leaves more disorder than a real glass has, and the composition may really crystallise or unmix. VASP then calculated the cells in r²SCAN+rVV10 at one k-point, without spin. A learned potential proposes how the ions follow a strain or a field, and directions in which it slides are pinned. That can leave one cell's modulus a fifth too high. The moduli are Voigt's averages, an upper bound. Neighbours are counted within 0.4 Å of the sum of their covalent radii but not across four-membered rings, and their means are over the atoms. The mean bond length averages each kind of bond's median. The formation energy is from the elements' crystals and molecules, with no correction. The electrons' responses are plain r²SCAN's. The spectrum is of independent electrons on a finer mesh, with the empty bands raised by HSE06's shift. Tauc's line is fitted where α is 100,000 to 400,000 per cm. The index is at 1550 nm, from that spectrum alone. The index leaves out the defects' absorption, below the Tauc gap or under 0.25 eV in r²SCAN. A nearly gapless cell's index can be a fifth from the others'.", "check_against_measurements": {"summary": "Against measurements on chalcogenide films and glasses, this method's mean error, and its root-mean-square error in a change, were: density 3% low and 4% (32 cases, and 1 with no value); Young's modulus 14% low and 20% (32 cases); index 7% high and 11% (18 cases); dielectric constant κ 4% high and 24% (8 cases, and 2 with no value); Tauc gap 22% low and 29% (27 cases). Over amorphous materials of all sorts, they were 1% high and 2% for 50 bond lengths, and 1% high and 13% for 53 coordination numbers. Between like materials the Tauc gap did no better than predicting no change. There were too few cases to judge dielectric constant κ. No formation energy or thermal conductivity was compared.", "properties": {"density": {"bar": "met", "least_change_taken_as_resolved": "10%"}, "Young's modulus": {"bar": "missed, with an error in a change of 20%, against a bar of 13% and 44% for predicting no change", "least_change_taken_as_resolved": "22%"}, "refractive index": {"bar": "missed, with an error in a change of 11%, against a bar of 3.5% and 22% for predicting no change", "least_change_taken_as_resolved": "13%"}, "mean bond length": {"bar": "missed, with an error in a change of 2.7% among films, against a bar of 2% and 22% for predicting no change", "least_change_taken_as_resolved": "4%"}, "mean coordination number": {"bar": "missed, with an error in a change of 13% (15% among films), against a bar of 10% and 69% for predicting no change", "least_change_taken_as_resolved": "17%"}}, "failed": {"Tauc gap, between like materials": "an error in a change of 29%, against a bar of 9% and 24% for predicting no change"}}, "atoms_in_the_cell": {"As": 28, "Ge": 35, "Se": 37}, "density_g_per_cm3": 4.739, "youngs_modulus_gpa": 29.58, "mean_coordination": 3.0, "mean_bond_length_angstrom": 2.463, "formation_energy_ev_per_atom": -0.055, "static_dielectric_constant": 16.858, "refractive_index": 3.516, "tauc_gap_ev": 0.893, "bulk_modulus_gpa": 22.428, "shear_modulus_gpa": 11.553, "electronic_dielectric_constant": 10.861, "hse06_gap_between_levels_at_gamma_ev": 1.165, "failures": [], "structure_from_the_learned_potential": {"cubic_cell_side_angstrom": 13.873, "positions_angstrom": {"As": [[11.258, 1.414, 6.682], [1.489, 0.866, 2.553], [0.989, 2.819, 9.752], [12.344, 5.699, 5.253], [13.582, 6.108, 1.289], [9.358, 11.081, 5.028], [2.301, 12.037, 11.832], [4.759, 9.871, 0.926], [13.021, 12.411, 4.488], [9.21, 8.309, 6.04], [0.195, 2.858, 1.86], [10.684, 3.2, 13.747], [7.874, 0.258, 6.462], [9.598, 1.191, 4.908], [3.447, 13.645, 13.447], [4.018, 8.434, 12.894], [3.379, 2.278, 3.39], [4.579, 7.958, 2.454], [5.848, 1.774, 6.299], [3.279, 3.499, 10.371], [7.253, 12.333, 4.889], [4.194, 0.467, 4.846], [12.928, 2.716, 5.344], [9.976, 11.668, 7.379], [3.886, 10.541, 5.371], [11.904, 2.786, 3.012], [1.518, 4.858, 2.4], [11.985, 9.461, 3.312]], "Ge": [[9.868, 3.012, 8.016], [10.398, 8.406, 1.806], [0.235, 4.534, 11.363], [10.889, 6.311, 10.385], [10.64, 12.964, 4.127], [12.334, 11.722, 6.731], [11.559, 8.067, 5.271], [6.757, 3.402, 4.725], [11.685, 0.513, 11.419], [9.019, 11.826, 0.873], [11.86, 5.294, 2.89], [6.871, 7.175, 1.629], [7.101, 12.879, 9.654], [5.783, 13.104, 12.927], [13.34, 6.935, 10.802], [11.84, 10.379, 12.909], [6.074, 4.832, 1.957], [1.011, 9.778, 0.881], [4.368, 9.331, 9.043], [0.088, 8.213, 2.538], [0.396, 0.663, 4.795], [10.294, 4.202, 11.537], [5.859, 11.305, 6.626], [10.493, 9.197, 8.165], [8.78, 6.047, 6.872], [7.324, 3.204, 8.912], [6.998, 6.36, 10.907], [4.122, 10.368, 11.32], [11.516, 12.345, 9.814], [4.973, 1.767, 1.477], [3.707, 1.221, 11.4], [0.208, 4.158, 7.777], [13.173, 3.069, 13.294], [2.417, 7.173, 7.43], [0.874, 5.627, 4.656]], "Se": [[13.662, 0.82, 12.755], [10.613, 13.311, 1.792], [7.908, 4.003, 11.335], [6.388, 11.175, 11.61], [11.345, 8.134, 13.514], [1.502, 8.654, 12.771], [6.792, 5.465, 8.017], [13.525, 12.806, 8.428], [5.357, 8.768, 4.614], [11.475, 2.635, 10.054], [2.253, 0.29, 6.307], [2.512, 13.566, 10.004], [2.705, 10.044, 7.442], [0.105, 6.6, 8.424], [7.054, 13.2, 1.033], [12.895, 9.324, 6.89], [6.773, 7.728, 13.188], [2.483, 4.936, 12.113], [2.823, 11.132, 1.646], [7.282, 2.698, 2.456], [12.864, 10.516, 10.828], [4.568, 3.913, 0.379], [13.185, 11.443, 0.687], [5.127, 12.914, 8.219], [9.903, 1.104, 12.92], [1.582, 7.889, 4.387], [5.195, 5.086, 4.222], [2.2, 4.526, 6.322], [9.018, 7.728, 10.489], [3.809, 7.085, 9.467], [6.559, 9.483, 8.037], [8.992, 4.209, 5.309], [8.432, 9.772, 1.978], [9.746, 11.471, 12.517], [9.68, 6.197, 2.314], [6.214, 0.912, 11.209], [10.792, 5.321, 8.082]]}}, "structure_relaxed_by_dft": {"cubic_cell_side_angstrom": 13.837, "positions_angstrom": {"As": [[11.237, 1.416, 6.617], [1.54, 0.836, 2.488], [0.887, 2.796, 9.712], [12.347, 5.675, 5.297], [13.564, 6.102, 1.326], [9.333, 11.085, 4.934], [2.309, 11.981, 11.947], [4.802, 9.737, 0.942], [13.061, 12.323, 4.471], [9.145, 8.28, 5.956], [0.245, 2.866, 1.872], [10.629, 3.192, 13.684], [7.907, 0.286, 6.405], [9.636, 1.172, 4.808], [3.495, 13.624, 13.438], [4.169, 8.241, 12.871], [3.409, 2.246, 3.382], [4.454, 7.873, 2.506], [5.862, 1.781, 6.284], [3.223, 3.454, 10.227], [7.233, 12.356, 4.811], [4.183, 0.456, 4.859], [12.94, 2.661, 5.272], [9.913, 11.661, 7.294], [3.848, 10.552, 5.351], [11.881, 2.761, 2.99], [1.576, 4.893, 2.394], [11.934, 9.409, 3.267]], "Ge": [[9.76, 3.09, 7.802], [10.326, 8.335, 1.813], [0.195, 4.504, 11.377], [10.814, 6.345, 10.399], [10.693, 12.913, 4.034], [12.303, 11.676, 6.698], [11.525, 8.025, 5.249], [6.738, 3.437, 4.719], [11.705, 0.556, 11.321], [9.052, 11.809, 0.88], [11.838, 5.27, 2.935], [6.858, 7.212, 1.752], [7.117, 12.806, 9.608], [5.817, 13.077, 12.896], [13.293, 6.952, 10.933], [11.786, 10.276, 12.833], [6.01, 4.856, 1.881], [1.023, 9.693, 0.824], [4.346, 9.384, 9.055], [0.119, 8.206, 2.558], [0.458, 0.63, 4.747], [10.241, 4.192, 11.47], [5.847, 11.332, 6.571], [10.362, 9.201, 8.099], [8.653, 6.135, 7.0], [7.284, 3.151, 8.88], [6.837, 6.3, 10.94], [4.12, 10.285, 11.394], [11.496, 12.331, 9.763], [5.094, 1.693, 1.508], [3.676, 1.195, 11.318], [0.084, 4.247, 7.812], [13.149, 3.044, 13.3], [2.382, 7.193, 7.462], [0.921, 5.596, 4.691]], "Se": [[13.653, 0.813, 12.709], [10.641, 13.379, 1.726], [7.833, 3.97, 11.305], [6.394, 11.125, 11.632], [11.248, 8.021, 13.463], [1.55, 8.39, 12.811], [6.632, 5.398, 8.002], [13.503, 12.779, 8.386], [5.297, 8.737, 4.628], [11.451, 2.667, 9.977], [2.237, 0.375, 6.355], [2.463, 13.432, 10.025], [2.668, 10.108, 7.447], [0.106, 6.715, 8.549], [7.09, 13.222, 1.036], [12.823, 9.29, 6.925], [6.863, 7.711, 13.202], [2.504, 4.937, 11.962], [2.853, 11.098, 1.451], [7.351, 2.795, 2.463], [12.813, 10.423, 10.74], [4.627, 3.777, 0.302], [13.134, 11.36, 0.634], [5.158, 12.985, 8.142], [9.907, 1.083, 12.839], [1.523, 7.921, 4.482], [5.143, 5.084, 4.197], [2.188, 4.533, 6.441], [8.858, 7.673, 10.372], [3.791, 7.14, 9.496], [6.568, 9.577, 8.042], [8.951, 4.28, 5.419], [8.383, 9.741, 1.956], [9.72, 11.405, 12.466], [9.624, 6.127, 2.406], [6.219, 0.891, 11.13], [10.719, 5.369, 8.041]]}}, "run_times": ["melt and quench on a learned NEP in LAMMPS, and an anneal on PET-MAD-S 1.6, 6 runs (100 atoms): 1,130 to 1,218 s each on 4 vCPUs (AMD EPYC).", "r²SCAN+rVV10 relaxation in VASP, 6 runs (100 atoms): 415 to 1,268 s each on 16 vCPUs (AMD EPYC).", "r²SCAN response to a field in VASP, 4 runs (100 atoms): 1,187 to 5,014 s each on 16 vCPUs (AMD EPYC, Intel Xeon).", "r²SCAN+rVV10 force constants in VASP, 4 runs (100 atoms): 465 to 720 s each on 16 vCPUs (AMD EPYC, Intel Xeon).", "r²SCAN+rVV10 elastic constants in VASP, 6 runs (100 atoms): 629 to 1,464 s each on 16 vCPUs (AMD EPYC, Intel Xeon).", "HSE06 levels in VASP, 4 runs (100 atoms): 105 to 282 s each on 16 vCPUs (AMD EPYC, Intel Xeon).", "r²SCAN optical spectrum in VASP, 4 runs (100 atoms): 333 to 699 s each on 16 vCPUs (AMD EPYC)."]}